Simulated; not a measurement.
{"formula": "Ba2Pd6AuP", "space_group": "C2/m", "property": "band gap", "method": {"name": "HSE06, without phonons or spin–orbit coupling, but for the values that name the coupling", "program": "dft", "known_error": "In our tests HSE06 closed several narrow gaps, of up to 0.3 eV, and an optical one of 0.75 eV. A zero can also be false where the real crystal has a lower symmetry."}, "values": {"band_gap_eV": 0.0, "band_gap_with_spin_orbit_eV": 0.0}, "structure": {"cell": {"a": 11.579, "b": 5.682, "c": 8.208, "beta": 126.57}, "sites": [["Ba", "4i", 0.2745, 0, 0.8214], ["Pd", "4i", 0.254, 0, 0.3789], ["Pd", "8j", 0.0245, 0.2408, 0.3083], ["Au", "2a", 0, 0, 0], ["P", "2d", 0, 0.5, 0.5]], "relaxed_in": "r²SCAN", "starting_structure": "a calculated one from the Alexandria database"}, "ground_state": {"method": "r²SCAN", "program": "dft", "energy_above_hull_meV_per_atom": 27, "band_gap_eV": 0.0, "band_gap_with_spin_orbit_eV": 0.0, "magnetic_order": "none"}, "notes_on_the_results": {"notes": ["When HSE06 is made self-consistent with spin–orbit coupling, there is still no gap."]}, "run_times": {"this_property": ["HSE06 single point with band energies (10 atoms, 75 k-points, bands at 13 k-points): 41 s on 16 vCPUs (Intel Xeon).", "r²SCAN+SOC single point with band energies (10 atoms, 144 k-points, with a search for the band edges over many further k-points): 54 s on 16 vCPUs (Intel Xeon).", "HSE06+SOC single point with band energies (10 atoms, 75 k-points, bands at 3 k-points): 4.6 min on 32 vCPUs (Intel Xeon).", "Together these used 2.9 vCPU-hours."]}}